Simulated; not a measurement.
{"formula": "AuInS2", "space_group": "Pccm", "property": "orbital make-up of the electronic states", "method": {"name": "r²SCAN+rVV10, with Löwdin's projections of the states", "program": "our DFT code", "known_error": "In our tests on 61 crystals, our DFT code and VASP agreed within 0.05 eV on a centre and 1 point on a share nine times in ten, but another choice of orbitals often changes a share by 10 to 60% of itself, and typically moves a centre by 0.1 eV, or by 0.3 for an early metal's d and 0.7 for a metal's p."}, "notes": ["Our DFT code projects the states on free atoms' orbitals, made orthogonal by Löwdin's method, and our own script averages over energy, so counts and shares are approximate.", "A shell's centre is the mean energy of the middle 80% of its filled states, over all its element's atoms, and its marks are the means around their 10% and 90% points. Its count includes its share of the bonds, so a formally empty shell has one too.", "Energies are from the valence-band top, and states are counted down to −12 eV, or −17 for In 5s, In 5p and S 3p. A shell may have gaps between its marks, so its centre is a mean and needn't be a level. Weight in a distant band can pull a mark far out, and the centre too.", "The shares of the highest filled and the lowest empty state are means over any states that are degenerate with them. Those within 0.3 eV can differ, since a flatter band nearby can outweigh that state.", "The rest of the states lies in shells that aren't named, such as most elements' outer s, or in no orbital, as between the atoms. Most metals' empty p shells aren't projected on, so their neighbours' counts and shares take in part of that weight.", "These states are calculated without spin–orbit coupling, which would split Au 5d and In 5p.", "The remaining notes are on the crystal's structure and ground state.", "The gap in r²SCAN+rVV10 is typically 20 to 30% too narrow, by our tests."], "structure": {"cell": {"a": 4.32, "b": 6.647, "c": 6.628}, "sites": [["Au", "2a", 0, 0, 0], ["In", "2g", 0, 0.5, 0.25], ["S", "4q", 0.2929, 0.2898, 0]], "relaxed_in": "r²SCAN+rVV10", "starting_structure": "a calculated one from the Alexandria database"}, "values": {"filled_shells": {"Au 5d": {"electrons_per_atom": 9.6, "centre_eV": -2.95, "lower_mark_eV": -4.9, "upper_mark_eV": -1.5}, "In 5s": {"electrons_per_atom": 1.0, "centre_eV": -6.33, "lower_mark_eV": -13.5, "upper_mark_eV": -2.7}, "In 5p": {"electrons_per_atom": 1.5, "centre_eV": null, "lower_mark_eV": null, "upper_mark_eV": -1.7}, "S 3p": {"electrons_per_atom": 4.6, "centre_eV": -3.25, "lower_mark_eV": -6.0, "upper_mark_eV": -1.2}}, "shares_within_0.3_eV_of_the_valence_band_top_percent": {"S 3p": 39, "Au 5d": 37, "In 5p": 1, "the rest": 23}, "shares_within_0.3_eV_of_the_conduction_band_bottom_percent": {"In 5s": 34, "S 3p": 28, "Au 5d": 1, "In 5p": 1, "the rest": 36}, "shares_of_the_highest_filled_state_percent": {"S 3p": 43, "Au 5d": 35, "the rest": 22}, "shares_of_the_lowest_empty_state_percent": {"In 5s": 34, "S 3p": 26, "the rest": 39}}, "ground_state": {"method": "r²SCAN+rVV10", "program": "our DFT code", "energy_above_hull_meV_per_atom": 34, "magnetic_order": "none"}, "notes_on_the_results": {"notes": ["Part of In 5p lies far down, among the s bands, which pull its lower mark down to −13.6 eV, and can pull its centre too, which comes out at −6.39 eV, so neither is given as a value.", "The remaining notes are on the crystal's structure and ground state.", "The crystal lies 34 meV per atom above another structure of this formula, one from OQMD in space group R-3m."]}, "run_times": {"this_property": ["Our DFT code, r²SCAN+rVV10 single point with density of states (8 atoms, 96 k-points, 1,053-point k-mesh for the density of states): 16 s on 16 vCPUs (AMD EPYC)."]}}